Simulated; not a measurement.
{"formula": "K2PdH6", "space_group": "Fm-3m", "property": "relaxed structure and formation energy", "method": {"name": "r²SCAN", "program": "dft", "known_error": "On compounds other than oxides and halides in our tests, it missed measured formation enthalpies by 0.06 eV per atom and volumes by 1.6% on average. Its competing phases and elements may have used any of our builds. Put on one zero, their energies agreed within 0.13 meV per atom in nine of ten, but about one magnetic run in fifty ended in another state."}, "notes": ["A learned potential took the relaxation's first steps, and DFT finished it. No distortion of lower symmetry was looked for, except any that an order of spins or orbitals brings, so the crystal may be unstable against one.", "The hull is built from a list of measured and predicted phases of these elements, in the same method. Most of those were relaxed by a learned potential and then loosely by DFT, which in a few left the potential's cell as it was.", "In our tests the cohesive energies of 22 transition metals missed by 0.4 eV per atom on average, and a compound carries its elements' errors in proportion.", "The formation energy leaves out zero-point energy, which matters with so much hydrogen.", "The formation energy is relative to bcc K, fcc Pd (ferromagnetic in r²SCAN, unlike the real metal; the moments lower that metal by about 10 meV per Pd atom) and H₂ molecules.", "Our list of phases has no other structure of this formula, so none was compared.", "The gap in r²SCAN is typically 20 to 30% too narrow, by our tests."], "values": {"formation_energy_eV_per_atom": -0.295, "energy_above_hull_meV_per_atom": 0, "cohesive_energy_eV_per_atom": 2.5, "band_gap_eV": 3.74, "gap_is_direct": false, "least_direct_gap_eV": 3.87, "density_g_per_cm3": 2.35, "volume_Å3_per_atom": 14.94, "magnetic_order": "none", "dimensions_of_bonding": 3, "is_polar": false, "nearest_neighbours_Å": {"Pd–H": 1.63, "K–H": 2.9}, "neighbours": {"K": "12 H at 2.90 Å [distorted KH₁₂ cuboctahedron]", "Pd": "6 H at 1.63 Å [PdH₆ octahedron]", "H": "1 Pd at 1.63 Å and 4 K at 2.90 Å"}, "shortest_distances_of_other_pairs_Å": {"K–Pd": 3.52}, "lowest_mixture_of_other_formulas": [{"formula": "K2PdH4", "space_group": "I4/mmm", "share_of_atoms": 0.778, "formation_energy_eV_per_atom": -0.357, "structure_is_from": "the Materials Project"}, {"formula": "H2", "share_of_atoms": 0.222}], "energy_above_that_mixture_meV_per_atom": -17}, "structure": {"cell": {"a": 8.133}, "sites": [["K", "8c", 0.25, 0.25, 0.25], ["Pd", "4a", 0, 0, 0], ["H", "24e", 0.2002, 0, 0]], "relaxed_in": "r²SCAN", "before_relaxation": {"source": "a calculated one from the Alexandria database", "space_group": "Fm-3m", "cell": {"a": 8.074}, "sites": [["K", "8c", 0.25, 0.25, 0.25], ["Pd", "4a", 0, 0, 0], ["H", "24e", 0.2037, 0, 0]]}}, "notes_on_the_results": {"notes": ["The relaxed crystal is itself among the listed phases, one built by analogy with a form of K₂PtH₆.", "No moments survive from a start with parallel spins.", "The band gap is indirect, from a point near k = (0.54, 0.54, 0) to X. The least direct gap lies at X. Here k is in the reciprocal axes of the conventional cell."]}, "run_times": {"relaxation_and_ground_state": ["The learned potential PET-MAD, first guess at the structure, which DFT may not use (9 atoms): 9 s on 4 vCPUs (AMD EPYC).", "r²SCAN single point, 2 runs (9 atoms): 7 s (4×4×4 k-mesh, spin-polarised) and 8 s (7×7×7 k-mesh) on 4 vCPUs (Intel Xeon).", "r²SCAN relaxation (9 atoms, 4×4×4 k-mesh, 5 steps): 9 s on 4 vCPUs (Intel Xeon).", "r²SCAN single point with band energies, 3 runs (9 atoms, 4×4×4 k-mesh): from 3 s (bands at 6 k-points) to 4 s (bands at 20 k-points) on 4 vCPUs (Intel Xeon), summing to 11 s.", "Together these used 2.9 vCPU-minutes."]}}